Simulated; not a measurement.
{"formula": "Rb3K4O4", "space_group": "Amm2", "property": "magnetic ground state among collinear orders", "method": {"name": "r²SCAN", "program": "dft", "known_error": "On oxides and halides that come out as metals without a U in our tests, it told rightly whether a magnet has a net moment or is an antiferromagnet in 25 of 44, and gave moments to 32 of 38 that have no magnetic order. Its competing phases and elements may have used any of our builds. Put on one zero, their energies agreed within 0.13 meV per atom in nine of ten, but about one magnetic run in fifty ended in another state."}, "notes": ["The moments are spins alone, and a site's is that within a sphere whose radius is about 0.4 of its atom's shortest bond.", "A label such as O1 counts that element's sites, in the structure's order.", "r²SCAN can give a metal moments that are too large, or that the real one lacks, and can choose the wrong order."], "caution": "Some of these results are doubtful; see the notes after them.", "structure": {"cell": {"a": 10.145, "b": 3.976, "c": 12.594}, "sites": [["Rb", "2a", 0, 0, 0], ["Rb", "4c", 0.3335, 0, -0.0014], ["K", "2a", 0, 0, 0.7196], ["K", "2b", 0.5, 0, 0.7299], ["K", "4c", 0.2448, 0, 0.2738], ["O", "2a", 0, 0, 0.3542], ["O", "2b", 0.5, 0, 0.3706], ["O", "4c", 0.2496, 0, 0.6393]], "relaxed_in": "r²SCAN", "starting_structure": "a calculated one from the Alexandria database"}, "values": {"magnetic_order": "ferromagnetic", "kind_of_order_is_decided_in_this_method": false, "net_moment_μB_per_formula_unit": 1.0, "magnetisation_T": 0.046, "site_moments_μB": {"O1": 0.19, "O2": 0.34, "O3": 0.25}, "spin_polarisation_at_fermi_level_percent": -100, "whole_band_gap_of_the_insulating_spin_eV": 2.5, "list_of_orders": [{"order": "parallel spins", "energy_meV_per_magnetic_atom": 0}, {"order": "spins opposed in all of the O1–O3 pairs at 4.21 Å, none of the O2–O3 pairs at 4.23 Å and none at 4.35 Å", "energy_meV_per_magnetic_atom": 0.8}, {"order": "spins opposed in all of the O1–O3 pairs at 4.21 Å, none of the O2–O3 pairs at 4.23 Å and all at 4.35 Å", "energy_meV_per_magnetic_atom": 1.3}]}, "ground_state": {"method": "r²SCAN", "program": "dft", "energy_above_hull_meV_per_atom": 99}, "notes_on_the_results": {"notes": ["By their coarse meshes of k-points, the list's energies can be several meV off.", "The polarisation is averaged over about 0.1 eV, and is negative since it favours the minority spin.", "The magnetic order is undecided, since the lowest states are too close to rank with confidence. One of them has a net moment of 0.6 μB per formula unit, and the values are for another.", "This is the lowest state found from 15 collinear starts. The list's distances and energies, per O, are from rougher runs with fewer k-points, on the structure relaxed from parallel spins. With the full k-points, and relaxed only where that promised a gain, the best other state lies 0.8 meV per O higher. The list leaves out further states, from +2.0 up.", "It is a half-metal, with its gap in the majority spin. The crystal's carriers and moments are those of holes in its anions' p bands. A functional without exact exchange spreads such holes too far, and so can a hybrid on the same symmetric structure. A real crystal would probably trap them, on single anions or in bonds between two, and not be a magnetic metal."]}}